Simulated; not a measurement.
{"formula": "Co2As", "space_group": "P-62m", "property": "relaxed structure and formation energy", "method": {"name": "r²SCAN", "program": "dft", "known_error": "On magnetic metals in our tests, it missed measured formation enthalpies by 0.08 eV per atom and volumes by 2% on average. Its competing phases and elements may have used any of our builds. Put on one zero, their energies agreed within 0.13 meV per atom in nine of ten, but about one magnetic run in fifty ended in another state."}, "notes": ["The hull is built from a list of measured and predicted phases of these elements, in the same method. Most of those were relaxed by a learned potential and then loosely by DFT, which in a few left the potential's cell as it was.", "In our tests the cohesive energies of 22 transition metals missed by 0.4 eV per atom on average, and a compound carries its elements' errors in proportion.", "The states at the Fermi level are averaged over about 0.1 eV.", "A label such as Co1 counts that element's sites, in the structure's order.", "A real form can lie above another if it is made at high pressure or temperature. DFT can also misrank two forms, as r²SCAN puts rutile above anatase, and hcp Co above bcc.", "r²SCAN puts the magnetic metals Cr, Fe and Co too low in energy beside many of their compounds, so one that has been made can seem unstable, most of all where that element is among its competing phases. In our tests, the formation energies of CoSb, Co₂P, Zr₂Co, HfCo₂, FeGe, FeSi and Cr₃Si lay about 0.1 to 0.2 eV per atom above measured ones, but those of Pt's alloys with Cr or Fe (CrPt₃, FePt, FePt₃ and Fe₃Pt) lay about as far below.", "r²SCAN can give a metal moments that are too large, or that the real one lacks, and can choose the wrong order."], "structure": {"cell": {"a": 11.763, "c": 3.637}, "sites": [["Co", "3f", 0.2042, 0, 0], ["Co", "3f", 0.688, 0, 0], ["Co", "3g", 0.3728, 0, 0.5], ["Co", "3g", 0.8732, 0, 0.5], ["Co", "6j", 0.1767, 0.455, 0], ["Co", "6k", 0.1735, 0.6258, 0.5], ["As", "1a", 0, 0, 0], ["As", "2c", "1/3", "2/3", 0], ["As", "3f", 0.4935, 0, 0], ["As", "6k", 0.1589, 0.8223, 0.5]], "relaxed_in": "r²SCAN", "before_relaxation": {"source": "a measured one from the Crystallography Open Database", "space_group": "P-62m", "cell": {"a": 11.987, "c": 3.587}, "sites": [["Co", "3f", 0.197, 0, 0], ["Co", "3f", 0.701, 0, 0], ["Co", "3g", 0.369, 0, 0.5], ["Co", "3g", 0.876, 0, 0.5], ["Co", "6j", 0.1744, 0.4645, 0], ["Co", "6k", 0.1703, 0.6308, 0.5], ["As", "1a", 0, 0, 0], ["As", "2c", "1/3", "2/3", 0], ["As", "3f", 0.4971, 0, 0], ["As", "6k", 0.1602, 0.823, 0.5]]}}, "values": {"formation_energy_eV_per_atom": -0.006, "energy_above_hull_meV_per_atom": 133, "cohesive_energy_eV_per_atom": 4.11, "band_gap_eV": 0.0, "states_at_fermi_level_per_eV_per_atom": 0.28, "unenhanced_sommerfeld_coefficient_mJ_per_K2_per_mol_of_atoms": 0.67, "density_g_per_cm3": 8.81, "volume_Å3_per_atom": 12.11, "magnetic_order": "ferrimagnetic", "kind_of_order_is_decided_in_this_method": true, "net_moment_μB_per_formula_unit": 1.11, "dimensions_of_bonding": 3, "is_polar": false, "nearest_neighbours_Å": {"Co–As": 2.23}, "neighbours": {"Co1": "5 As (1 at 2.40 and 4 at 2.62 Å) and 8 Co (2 at 2.63, 2 at 2.69 and 4 at 2.78 Å)", "Co2": "5 As (1 at 2.29 and 4 at 2.52 Å) and 4 Co at 2.84 Å", "Co3": "4 As (2 at 2.31 and 2 at 2.33 Å) and 8 Co (4 at 2.56, 2 at 2.64 and 2 at 2.69 Å) [CoAs₄ tetrahedron, angles 102 to 113°]", "Co4 and Co5": "4 As at 2.23 to 2.35 Å and 8 Co at 2.56 to 2.84 Å [CoAs₄ tetrahedron, angles 93 to 116°]", "Co6": "5 As (1 at 2.40, 2 at 2.48 and 2 at 2.59 Å) and 7 Co at 2.64 to 2.93 Å", "As1": "9 Co (6 at 2.35 and 3 at 2.40 Å) [AsCo₉ tricapped trigonal prism]", "As2 and As4": "9 Co at 2.23 to 2.62 Å", "As3": "9 Co at 2.29 to 2.59 Å"}, "lowest_mixture_of_other_formulas": [{"formula": "CoAs2", "space_group": "P2_1/c", "share_of_atoms": 0.5, "formation_energy_eV_per_atom": -0.277, "structure_is_from": "the Materials Project"}, {"formula": "Co", "share_of_atoms": 0.5}], "energy_above_that_mixture_meV_per_atom": 133}, "measured": ["Measured at an unlisted temperature: a = 11.987 Å and c = 3.587 Å (Artigas et al., Comptes Rendus de l'Academie des Sciences, Serie II: Mecanique, Physique, Chimie, Sciences de la Terre et de l'Univers 313, 635, 1991; COD 1008517). The relaxed volume is 2.4% smaller. In the measured cell, the relaxed fractional coordinates put every atom within 0.16 Å of its measured place.", "Measured on Co2As (phase not stated): density 8.28 g/cm³.", "Measured on Co2As (phase not stated): formation enthalpy -13.5 kcal/mol, or -0.195 eV/atom (298 K).", "Measured on Co2As (phase not stated): formation enthalpy -39.7 kJ/mol (298.15 K).", "Measured: volume 12.40 Å³/atom (diffraction)."], "notes_on_the_results": {"notes": ["DFT reaches this structure both by itself and after a learned potential has taken the relaxation's first steps. No distortion of lower symmetry was looked for, except any that an order of spins or orbitals brings, so the crystal may be unstable against one.", "Through their 5 As, Co1, Co2 and Co6 each share edges with 12 Co, and corners with 16 Co (Co–As–Co 107 to 156°). Through their 4 As, Co3 to Co5 each share edges with 8 Co, and corners with 16 Co (Co–As–Co 101 to 147°).", "The formation energy is relative to ferromagnetic fcc Co (lower in r²SCAN than its usual form) and black As (not its usual form).", "Another structure of this formula, one built by analogy with a form of Co₂P, in space group Pnma, lies 6 meV per atom below the crystal. That structure has a formation energy of −0.011 eV per atom and 12.1 Å³ per atom, and is listed with 12 atoms in its primitive cell. On its own mesh of k-points, that structure's gap is zero in r²SCAN (a full calculation may find another magnetic order, and a gap that differs by about 1 eV).", "The relaxed crystal is itself among the listed phases, one from the Materials Project, and the Materials Project or the COD lists a sample in its space group."]}, "run_times": {"relaxation_and_ground_state": ["The learned potential PET-OMat, first guess at the structure, which DFT may not use (36 atoms): 9 s on 4 vCPUs (Intel Xeon).", "r²SCAN single point, with its SCF unconverged (36 atoms, 28 k-points, spin-polarised): 15 min on 4 vCPUs (AMD EPYC).", "r²SCAN single point, with its SCF unconverged, 3 runs (36 atoms, 176 k-points, spin-polarised, light settings): 11 to 30 min each on 16 vCPUs (AMD EPYC), summing to 67 min.", "r²SCAN single point, 2 runs (36 atoms, spin-polarised): 6.9 min (176 k-points, light settings) and 11 min (28 k-points) on 16 vCPUs (AMD EPYC).", "r²SCAN single point, 3 runs (36 atoms, 176 k-points, spin-polarised, light settings): 11 to 57 min each on 32 vCPUs, summing to 2.0 h.", "r²SCAN relaxation, 3 runs (spin-polarised): from 3.5 min (36 atoms, 176 k-points, 8 steps) to 14 min (72 atoms, 80 k-points, 17 steps) on 16 vCPUs (AMD EPYC), summing to 22 min.", "r²SCAN single point (36 atoms, 28 k-points, spin-polarised): 94 s on 4 vCPUs (AMD EPYC).", "r²SCAN single point, 80 runs: from 26 s (36 atoms, 176 k-points, light settings) to 13 min (36 atoms, 176 k-points, spin-polarised, light settings) on 16 vCPUs (AMD EPYC), summing to 4.0 h.", "r²SCAN relaxation (36 atoms, 72 k-points, spin-polarised, 5 steps): 17 min on 16 vCPUs (AMD EPYC).", "r²SCAN single point with band energies (36 atoms, 350 k-points, bands at 70 k-points, spin-polarised): 3.7 min on 16 vCPUs (AMD EPYC).", "Together these used 162 vCPU-hours."]}}